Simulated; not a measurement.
{"material": "amorphous Si₆₀C₄₀ at 2.417 g/cm³", "family": "covalent amorphous films", "design": {"base": "Si", "second": "C", "second_percent": 40, "third": null, "third_percent": 0, "fourth": null, "fourth_percent": 0, "packing": 96}, "nominal_atomic_percent": {"C": 40.0, "Si": 60.0}, "method": "One cell of this glass, which learned potentials quenched from the melt and DFT then relaxed. One cell's values scatter about the glass's. Springs hindered gas molecules from forming while it was hot, and where there is Si they also hinder any O from bonding to C or H. The density is an input. So fast a quench leaves far more dangling bonds than a real film has, and the composition may really crystallise or unmix. VASP then calculated the cells in r²SCAN+rVV10 at one k-point, without spin. A cell counts as relaxed if no force is over 0.15 eV/Å. A learned potential proposes how the ions follow a strain or a field, and directions in which it slides are pinned. That can leave one cell's modulus a fifth too high. The moduli are Voigt's averages, an upper bound. Neighbours are counted within 0.4 Å of the sum of their covalent radii but not across four-membered rings, and their means are over the atoms other than hydrogen. The mean bond length averages each kind of bond's median, and leaves out bonds to hydrogen. The formation energy is from the elements' crystals and molecules, whose runs had their own cutoff and k-meshes, with no correction. The electrons' responses are plain r²SCAN's. The spectrum is of independent electrons on a finer mesh, with the empty bands raised by HSE06's shift. The index is at 633 nm, from ε∞ in a finite field, with that spectrum's dispersion. A defect's absorption can pull a cell's index below √ε∞.", "check_against_measurements": {"summary": "Against measurements on deposited films, at their measured densities, this method's mean error, and its root-mean-square error in a change, were: Young's modulus 15% high and 31% (9 cases, and 4 with no value); index 31% high and 76% (10 cases, and 7 with no value); dielectric constant κ 4% low and 23% (13 cases, and 1 with no value). Over amorphous materials of all sorts, they were 1% high and 2% for 50 bond lengths, and 1% high and 13% for 53 coordination numbers. The index did no better than predicting no change. No formation energy or thermal conductivity was compared.", "properties": {"Young's modulus": {"bar": "missed, with an error in a change of 31%, against a bar of 22% and 143% for predicting no change", "least_change_taken_as_resolved": "37%"}, "dielectric constant κ": {"bar": "missed, with an error in a change of 23%, against a bar of 15% and 40% for predicting no change", "least_change_taken_as_resolved": "27%"}, "mean bond length": {"bar": "missed, with an error in a change of 2.7% among films, against a bar of 2% and 22% for predicting no change", "least_change_taken_as_resolved": "4%"}, "mean coordination number": {"bar": "missed, with an error in a change of 13% (15% among films), against a bar of 10% and 69% for predicting no change", "least_change_taken_as_resolved": "17%"}}, "failed": {"refractive index": "an error in a change of 76%, against a bar of 3.5% and 18% for predicting no change"}}, "atoms_in_the_cell": {"C": 40, "Si": 60}, "density_g_per_cm3": 2.417, "youngs_modulus_gpa": 169.771, "mean_coordination": 3.84, "mean_bond_length_angstrom": 2.038, "formation_energy_ev_per_atom": 0.333, "pressure_gpa": -10.517, "bulk_modulus_gpa": 79.652, "shear_modulus_gpa": 74.151, "hse06_gap_between_levels_at_gamma_ev": 0.561, "failures": ["It gave no response to a field. Its gap in r²SCAN is under 0.25 eV, which is too narrow for a finite field."], "structure_from_the_learned_potential": {"cubic_cell_side_angstrom": 11.416, "positions_angstrom": {"C": [[9.065, 5.339, 2.248], [3.62, 8.915, 2.671], [4.442, 2.159, 1.13], [1.94, 9.734, 0.245], [7.466, 6.147, 4.812], [9.424, 3.844, 5.352], [9.129, 0.866, 10.276], [6.709, 3.728, 3.683], [5.815, 10.969, 1.497], [8.14, 3.791, 6.38], [2.858, 6.529, 0.313], [5.825, 10.015, 4.38], [0.636, 11.164, 9.613], [6.083, 7.713, 8.786], [4.636, 7.324, 5.178], [1.985, 9.378, 4.992], [9.762, 6.6, 6.726], [8.573, 3.848, 11.159], [10.25, 9.275, 0.169], [3.639, 0.566, 3.903], [4.899, 8.635, 11.269], [11.196, 1.596, 7.591], [10.2, 4.276, 8.632], [0.75, 7.886, 9.323], [6.392, 7.943, 2.433], [5.879, 5.396, 0.751], [10.794, 6.09, 11.292], [7.338, 9.002, 6.455], [3.482, 3.66, 10.516], [6.586, 10.631, 9.231], [6.529, 2.217, 10.104], [4.403, 10.409, 6.752], [7.889, 6.968, 11.342], [4.078, 0.241, 10.152], [11.015, 9.629, 7.06], [8.951, 8.094, 9.05], [0.912, 4.538, 6.44], [0.214, 2.836, 10.549], [6.815, 0.899, 5.385], [7.255, 5.251, 8.754]], "Si": [[0.03, 0.718, 4.342], [5.409, 10.476, 11.108], [2.652, 10.339, 3.496], [8.043, 2.031, 11.378], [2.999, 3.218, 0.936], [6.024, 6.804, 3.78], [2.344, 7.9, 8.233], [4.687, 2.05, 10.715], [10.503, 8.049, 7.943], [6.232, 7.376, 0.752], [5.392, 4.884, 2.542], [2.987, 7.879, 4.197], [7.528, 10.414, 5.059], [5.476, 5.98, 8.508], [10.739, 5.278, 5.762], [2.225, 0.014, 10.746], [0.587, 11.068, 7.715], [0.483, 9.448, 10.479], [7.287, 3.86, 9.879], [6.61, 4.59, 5.459], [10.113, 1.917, 5.948], [1.045, 10.223, 1.856], [8.464, 7.52, 5.605], [5.483, 8.933, 5.858], [8.824, 4.978, 7.681], [2.9, 5.356, 1.873], [5.023, 0.039, 5.221], [7.577, 6.899, 9.541], [4.502, 5.705, 6.268], [8.421, 4.726, 3.798], [0.254, 3.441, 7.862], [4.492, 8.436, 9.427], [2.091, 4.133, 4.989], [1.121, 1.919, 0.501], [1.128, 6.35, 10.552], [3.265, 8.435, 0.809], [6.763, 1.814, 3.643], [7.531, 0.855, 9.099], [9.447, 11.046, 0.381], [7.89, 1.795, 6.698], [2.533, 9.866, 6.748], [10.863, 1.319, 9.529], [9.462, 9.143, 4.06], [2.182, 1.801, 4.177], [10.567, 6.226, 1.778], [0.05, 9.775, 5.273], [4.357, 5.365, 10.831], [7.539, 0.415, 1.72], [10.321, 4.274, 10.467], [9.505, 7.737, 10.866], [7.36, 9.057, 8.35], [4.766, 10.642, 8.624], [2.317, 5.481, 7.453], [11.071, 0.683, 1.893], [1.388, 5.946, 3.554], [7.918, 5.291, 0.789], [1.833, 4.094, 9.62], [5.483, 9.452, 2.683], [4.887, 1.011, 2.403], [10.646, 8.697, 1.994]]}}, "structure_relaxed_by_dft": {"cubic_cell_side_angstrom": 11.416, "positions_angstrom": {"C": [[8.995, 5.392, 2.232], [3.611, 8.917, 2.674], [4.431, 2.168, 1.155], [1.949, 9.769, 0.247], [7.446, 6.132, 4.82], [9.441, 3.861, 5.299], [9.144, 0.87, 10.259], [6.698, 3.695, 3.687], [5.812, 10.958, 1.5], [8.159, 3.789, 6.354], [2.813, 6.575, 0.342], [5.813, 10.0, 4.391], [0.66, 11.186, 9.588], [6.048, 7.708, 8.74], [4.623, 7.283, 5.192], [2.001, 9.359, 4.993], [9.767, 6.599, 6.708], [8.59, 3.839, 11.163], [10.255, 9.277, 0.163], [3.64, 0.575, 3.962], [4.898, 8.615, 11.274], [11.222, 1.568, 7.549], [10.153, 4.26, 8.634], [0.753, 7.9, 9.341], [6.404, 7.945, 2.448], [5.862, 5.414, 0.764], [10.755, 6.109, 11.262], [7.346, 8.977, 6.44], [3.495, 3.684, 10.557], [6.598, 10.613, 9.241], [6.543, 2.208, 10.093], [4.419, 10.388, 6.77], [7.862, 6.978, 11.316], [4.091, 0.263, 10.151], [11.02, 9.641, 7.026], [8.944, 8.085, 9.031], [0.881, 4.518, 6.487], [0.27, 2.889, 10.459], [6.837, 0.885, 5.385], [7.25, 5.23, 8.721]], "Si": [[0.038, 0.728, 4.264], [5.416, 10.46, 11.105], [2.651, 10.349, 3.509], [8.048, 2.023, 11.384], [2.994, 3.249, 0.965], [6.01, 6.775, 3.771], [2.346, 7.924, 8.282], [4.69, 2.053, 10.724], [10.498, 8.052, 7.91], [6.221, 7.387, 0.761], [5.393, 4.852, 2.572], [3.011, 7.875, 4.214], [7.524, 10.399, 5.055], [5.48, 5.958, 8.489], [10.777, 5.324, 5.659], [2.242, 0.034, 10.719], [0.603, 11.071, 7.702], [0.492, 9.474, 10.479], [7.358, 3.816, 9.821], [6.613, 4.557, 5.464], [10.106, 1.951, 5.832], [1.052, 10.255, 1.859], [8.438, 7.51, 5.614], [5.481, 8.898, 5.875], [8.827, 5.005, 7.627], [2.831, 5.382, 1.878], [5.036, 0.023, 5.253], [7.557, 6.891, 9.515], [4.471, 5.621, 6.246], [8.379, 4.733, 3.789], [0.126, 3.399, 7.815], [4.483, 8.437, 9.441], [2.256, 4.163, 5.191], [1.175, 1.917, 0.439], [1.125, 6.401, 10.61], [3.26, 8.453, 0.818], [6.788, 1.785, 3.646], [7.545, 0.834, 9.082], [9.419, 11.034, 0.36], [7.924, 1.788, 6.685], [2.555, 9.847, 6.738], [10.862, 1.311, 9.501], [9.446, 9.133, 4.065], [2.247, 1.763, 4.392], [10.482, 6.263, 1.716], [0.066, 9.768, 5.239], [4.392, 5.371, 10.846], [7.542, 0.402, 1.707], [10.307, 4.306, 10.459], [9.482, 7.753, 10.832], [7.359, 9.051, 8.335], [4.774, 10.643, 8.635], [2.184, 5.436, 7.582], [11.077, 0.714, 1.818], [1.483, 5.942, 3.734], [7.857, 5.287, 0.742], [1.837, 4.161, 9.745], [5.475, 9.443, 2.694], [4.915, 1.004, 2.397], [10.659, 8.712, 2.007]]}}, "run_times": ["melt and quenches on learned NEPs in LAMMPS, and an anneal on PET-MAD-S 1.6, 6 runs (100 atoms): 2,668 to 4,917 s each on 4 vCPUs (AMD EPYC, Intel Xeon).", "r²SCAN+rVV10 relaxation in VASP, 6 runs (100 atoms): 297 to 563 s each on 16 vCPUs (AMD EPYC, Intel Xeon).", "r²SCAN response to a field in VASP, with no result, 2 runs: 41 to 59 s each on 16 vCPUs (AMD EPYC, Intel Xeon).", "r²SCAN+rVV10 elastic constants in VASP, 6 runs (100 atoms): 615 to 1,050 s each on 16 vCPUs (AMD EPYC, Intel Xeon).", "HSE06 levels in VASP, 4 runs (100 atoms): 82 to 108 s each on 16 vCPUs (AMD EPYC, Intel Xeon).", "r²SCAN optical spectrum in VASP, 4 runs (100 atoms): 332 to 511 s each on 16 vCPUs (AMD EPYC, Intel Xeon).", "r²SCAN response to a field in VASP, 2 runs (100 atoms): 1,082 to 4,761 s each on 16 vCPUs (AMD EPYC).", "r²SCAN+rVV10 force constants in VASP, with no result: 464 s on 16 vCPUs (AMD EPYC).", "r²SCAN+rVV10 force constants in VASP (100 atoms): 578 s on 16 vCPUs (AMD EPYC)."]}